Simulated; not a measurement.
{"formula": "Ca4In3", "space_group": "R-3m", "property": "electric field gradients and quadrupole couplings", "method": {"name": "r²SCAN", "program": "dft", "known_error": "In our tests on 74 crystals, 83 quadrupole couplings of various elements lay typically 10% from the measured ones, and within 25% four times in five, though small ones can be far off."}, "notes": ["The gradients are for atoms at rest. Vzz is the tensor's principal value of largest size. A coupling is the size of eQVzz/h, for the isotope's tabulated quadrupole moment Q (Stone, IAEA, INDC(NDS)-0833, 2021). A site's number counts its element's sites in the structure's order.", "Spin–orbit coupling is left out, which can move the gradients at and beside In. In our tests it moved some heavy elements' by next to nothing, and Bi's in Bi₂Se₃ by over half."], "caution": "Some of these results are doubtful; see the notes after them.", "values": {"sites": {"Ca1": {"Vzz_1e21_V_per_m2": -1.06, "asymmetry": 0.0, "isotope": "43Ca", "quadrupole_coupling_size_MHz": 1.05, "highest_NQR_line_MHz": 0.225}, "Ca2": {"Vzz_1e21_V_per_m2": 0.94, "asymmetry": 0.0, "isotope": "43Ca", "quadrupole_coupling_size_MHz": 0.931, "highest_NQR_line_MHz": 0.199}, "In1": {"Vzz_1e21_V_per_m2": 0.62, "asymmetry": 0.0, "Vzz_axis": "along c (towards a neighbouring Ca)", "isotope": "115In", "quadrupole_coupling_size_MHz": 11.6, "highest_NQR_line_MHz": 1.93}, "In2": {"Vzz_1e21_V_per_m2": -0.39, "asymmetry": 0.0, "Vzz_axis": "along c (towards a neighbouring Ca)", "isotope": "115In", "quadrupole_coupling_size_MHz": 7.21, "highest_NQR_line_MHz": 1.2}}}, "structure": {"cell": {"a": 5.395, "c": 26.554}, "sites": [["Ca", "6c", 0, 0, 0.1259], ["Ca", "6c", 0, 0, 0.3766], ["In", "3a", 0, 0, 0], ["In", "6c", 0, 0, 0.2516]], "relaxed_in": "r²SCAN", "starting_structure": "a calculated one from the Alexandria database"}, "ground_state": {"method": "r²SCAN", "program": "dft", "energy_above_hull_meV_per_atom": 59, "magnetic_order": "none"}, "notes_on_the_results": {"notes": ["At In2, a coarser mesh of k-points changes the gradient by 6%.", "By Löwdin's projections, In1's p orbital along the axis of Vzz holds 0.74 electrons, and the two across it 0.74 each on average; In2's p orbital along the axis of Vzz holds 0.95 electrons, and the two across it 0.93 each on average. These counts move charge from anions to cations, so they compare only between sites with like neighbours, and to about 0.03 electron. In our tests an imbalance of under 0.2 electron followed the gradient poorly.", "At Ca1 and Ca2, a coarser mesh of k-points may change the gradient by up to a quarter, or by 0.04 × 10²¹ V/m² where it is small.", "The remaining notes are on the crystal's structure and ground state.", "Another structure of this formula, one from Alexandria in space group R-3, lies 35 meV per atom below the crystal."]}, "run_times": {"this_property": ["r²SCAN single point with electric field gradients (7 atoms, 2,048 k-points): 10 s on 16 vCPUs (AMD EPYC).", "r²SCAN single point with electric field gradients (7 atoms, 864 k-points): 17 s on 4 vCPUs (AMD EPYC).", "r²SCAN single point (7 atoms, 500 k-points): 10 s on 4 vCPUs (AMD EPYC).", "Together these used 4.5 vCPU-minutes."]}}